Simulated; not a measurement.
{"formula": "C4H8N2OS", "space_group": "P2_1/c", "property": "electric field gradients and quadrupole couplings", "method": {"name": "r²SCAN+rVV10", "program": "dft", "known_error": "In our tests on 74 crystals, 83 quadrupole couplings of various elements lay typically 10% from the measured ones, and within 25% four times in five, though small ones can be far off."}, "notes": ["The gradients are for atoms at rest. Vzz is the tensor's principal value of largest size. A coupling is the size of eQVzz/h, for the isotope's tabulated quadrupole moment Q (Stone, IAEA, INDC(NDS)-0833, 2021). A site's number counts its element's sites in the structure's order.", "Our tests had no ²H, and no ¹⁴N in a molecule. Where water or a CH₃, NH₃ or NH₄ group turns, a measured coupling is an average, and can be far smaller.", "The remaining notes are on the crystal's structure and ground state.", "In a crystal of molecules, the gap in r²SCAN+rVV10 was typically 35 to 45% narrower than by G₀W₀ in our tests."], "caution": "Some of these results are doubtful; see the notes after them.", "structure": {"cell": {"a": 4.746, "b": 14.379, "c": 9.406, "beta": 108.87}, "sites": [["C", "4e", -0.0381, 0.1305, 0.4479], ["C", "4e", 0.0864, 0.1914, 0.3508], ["C", "4e", 0.2991, 0.236, 0.9385], ["C", "4e", 0.3754, 0.6107, 0.6006], ["H", "4e", 0.0895, 0.7291, 0.2348], ["H", "4e", 0.1464, 0.6717, 0.9872], ["H", "4e", 0.2021, 0.5815, 0.1208], ["H", "4e", 0.1386, 0.0902, 0.5273], ["H", "4e", 0.1417, 0.5357, 0.4168], ["H", "4e", 0.2004, 0.1501, 0.2881], ["H", "4e", 0.3892, 0.6213, 0.3899], ["H", "4e", 0.3725, 0.2011, 0.7423], ["O", "4e", 0.3526, 0.2232, 0.0741], ["N", "4e", 0.2954, 0.587, 0.4575], ["N", "4e", 0.4277, 0.1841, 0.8534], ["S", "4e", 0.2551, 0.5577, 0.7299]], "relaxed_in": "r²SCAN+rVV10", "starting_structure": "a measured one from the Crystallography Open Database"}, "values": {"sites": {"C1": {"Vzz_1e21_V_per_m2": 0.94, "asymmetry": 0.19}, "C2": {"Vzz_1e21_V_per_m2": 0.95, "asymmetry": 0.2}, "C3": {"Vzz_1e21_V_per_m2": 4.05, "asymmetry": 0.7}, "C4": {"Vzz_1e21_V_per_m2": 2.75, "asymmetry": 0.82}, "H1": {"Vzz_1e21_V_per_m2": 2.65, "asymmetry": 0.05, "isotope": "2H", "quadrupole_coupling_size_MHz": 0.183, "highest_NQR_line_MHz": 0.14}, "H2": {"Vzz_1e21_V_per_m2": 2.82, "asymmetry": 0.02, "isotope": "2H", "quadrupole_coupling_size_MHz": 0.195, "highest_NQR_line_MHz": 0.147}, "H3": {"Vzz_1e21_V_per_m2": 2.77, "asymmetry": 0.04, "isotope": "2H", "quadrupole_coupling_size_MHz": 0.191, "highest_NQR_line_MHz": 0.145}, "H4": {"Vzz_1e21_V_per_m2": 2.74, "asymmetry": 0.03, "isotope": "2H", "quadrupole_coupling_size_MHz": 0.19, "highest_NQR_line_MHz": 0.143}, "H5": {"Vzz_1e21_V_per_m2": 3.1, "asymmetry": 0.17, "isotope": "2H", "quadrupole_coupling_size_MHz": 0.214, "highest_NQR_line_MHz": 0.17}, "H6": {"Vzz_1e21_V_per_m2": 2.67, "asymmetry": 0.05, "isotope": "2H", "quadrupole_coupling_size_MHz": 0.184, "highest_NQR_line_MHz": 0.141}, "H7": {"Vzz_1e21_V_per_m2": 3.33, "asymmetry": 0.16, "isotope": "2H", "quadrupole_coupling_size_MHz": 0.23, "highest_NQR_line_MHz": 0.182}, "H8": {"Vzz_1e21_V_per_m2": 3.01, "asymmetry": 0.2, "isotope": "2H", "quadrupole_coupling_size_MHz": 0.208, "highest_NQR_line_MHz": 0.166}, "O": {"Vzz_1e21_V_per_m2": -14.9, "asymmetry": 0.18, "isotope": "17O", "quadrupole_coupling_size_MHz": 9.24, "highest_NQR_line_MHz": 2.75}, "N1": {"Vzz_1e21_V_per_m2": -5.89, "asymmetry": 0.48, "Vzz_axis": "at 88° to the line to its nearest atom, an H", "isotope": "14N", "quadrupole_coupling_size_MHz": 2.91, "highest_NQR_line_MHz": 2.53}, "N2": {"Vzz_1e21_V_per_m2": -6.53, "asymmetry": 0.5, "Vzz_axis": "at 90° to the line to its nearest atom, an H", "isotope": "14N", "quadrupole_coupling_size_MHz": 3.23, "highest_NQR_line_MHz": 2.83}, "S": {"Vzz_1e21_V_per_m2": 20.5, "asymmetry": 0.68, "isotope": "33S", "quadrupole_coupling_size_MHz": 34.5, "highest_NQR_line_MHz": 18.5}}}, "ground_state": {"method": "r²SCAN+rVV10", "program": "dft", "energy_above_hull_meV_per_atom": 107, "magnetic_order": "none"}, "notes_on_the_results": {"notes": ["By Löwdin's projections, N1's p orbital along the axis of Vzz holds 1.59 electrons, and the two across it 1.30 each on average; N2's p orbital along the axis of Vzz holds 1.56 electrons, and the two across it 1.25 each on average. These counts move charge from anions to cations, so they compare only between sites with like neighbours, and to about 0.03 electron. In our tests such counts followed large changes of a gradient, but not always those of about 10%.", "Where the asymmetry is near 1, Vzz's sign and axis say little.", "The remaining notes are on the crystal's structure and ground state.", "Its volume ends 8% smaller and its cell's a ends 7% shorter than in the measured structure from which it began. The calculation leaves out thermal and zero-point expansion."]}, "run_times": {"this_property": ["r²SCAN+rVV10 single point with electric field gradients (64 atoms, 64 k-points): 20 s on 16 vCPUs (AMD EPYC).", "r²SCAN+rVV10 single point (64 atoms, 64 k-points): 36 s on 16 vCPUs (AMD EPYC).", "Together these used 15 vCPU-minutes."]}}